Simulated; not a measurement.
{"material": "amorphous Ga₀.₆Y₀.₄O₁.₅ on GaN", "family": "amorphous insulators on GaN and silicon carbide", "design": {"channel": "GaN", "host": "Ga", "guest": "Y", "share": 0.4, "nitrogen": 0}, "what": "one periodic stack of amorphous Ga₀.₆Y₀.₄O₁.₅ and GaN(0001), with two interfaces", "formula": "Ga149Y19H18N120O81", "method": "Quenched from the melt with the learned potential PET-MAD, and partly relaxed in r²SCAN with the channel's inner planes held. The barriers use this stack's line-up, HSE06 edges for the channel, and dielectric-dependent PBE0 edges for the vibrating glass. The channel is two mirrored halves, whose backs are capped with hydrogen and face each other across a gap.", "check_against_measurements": {"summary": "Barriers for holes were compared with 18 photoemission values from three groups, mostly of simple oxides on GaN. A change of insulator within one group's values was 0.63 eV off, against 1.03 eV for predicting no change, but among the metal oxides alone it was hardly better than predicting no change. Barriers for electrons failed the same check (1.6 eV off, no better than no change), and oxynitrides, the interface's own dipole and the other properties are unchecked.", "properties": {"barrier for holes": {"bar": "missed, with an error in a change of 0.63 eV, where 0.5 was allowed and predicting no change gives 1.03", "least_change_taken_as_resolved": "0.65 eV"}}, "failed": {"barrier for electrons": "an error in a change of 1.63 eV, against a bar of 0.50 and 1.60 for predicting no change"}}, "known_limit": "Against 12 measured cases on GaN and SiC, ten of this method's conduction edges were within about 0.8 eV, as often high as low. MgO's was about 3 eV too low, and that of an oxide of Al and Ti 1.5 eV too high. So a change in the barrier for electrons between insulators was no better than predicting none.", "caveats": ["By our own rule, a cell is partly crystallised if its cations' strongest Bragg peak is over half a perfect crystal's. Glassy ones have 0.15 to 0.4 of it, and some lie between.", "The hybrid's gaps of these glasses can miss those of real films by about 2 eV either way. Silica's is 9.9 eV against a measured 8.9 (Afanas'ev and Stesmans, 2000), and MgO's barriers on GaN are 2.3 eV for holes and 0.1 for electrons, against a measured 1.2 and 2.8 (Supardan and colleagues, 2019)."], "against_photoemission": "This very pair wasn't compared. In the check's Ga₂O₃ on GaN, the insulator's conduction edge over the channel's valence edge is 0.38 eV below one group's measured value, and the barrier for holes is within 0.1 eV of one group's measured value. This design may miss by another amount.", "quench_ps": 13.8, "partly_crystallised": false, "strongest_bragg_peak_of_the_cations": 0.193, "barriers_ev": {"electrons": 0.915, "holes": 1.241}, "r2scan_gap_at_one_k_point_ev": 2.281, "largest_force_left_ev_angstrom": 0.073, "structure_from_learned_potential": {"lattice_angstrom": [[9.567, 5.524, 0.0], [-9.567, 5.524, 0.0], [0.0, 0.0, 47.495]], "sites_fractional": [["Ga", 0.003, 0.5051, 0.5906], ["Ga", 0.1637, 0.8369, 0.5914], ["Ga", 0.0023, 0.0043, 0.5899], ["Ga", 0.1665, 0.3348, 0.5883], ["Ga", 0.3357, 0.6741, 0.5913], ["Ga", 0.336, 0.1716, 0.5923], ["Ga", 0.5094, 0.5057, 0.591], ["Ga", 0.6671, 0.8346, 0.5903], ["Ga", 0.4992, 0.9992, 0.5903], ["Ga", 0.6678, 0.3381, 0.5903], ["Ga", 0.8356, 0.6706, 0.5903], ["Ga", 0.8329, 0.1716, 0.5902], ["N", 0.169, 0.672, 0.5773], ["N", 0.3333, 0.0025, 0.5782], ["N", 0.1695, 0.1689, 0.5766], ["N", 0.3381, 0.5051, 0.5786], ["N", 0.5013, 0.8352, 0.5764], ["N", 0.5028, 0.3371, 0.5771], ["N", 0.6711, 0.6705, 0.5765], ["N", 0.8339, 0.0045, 0.5776], ["N", 0.6657, 0.1702, 0.5777], ["N", 0.8341, 0.503, 0.5772], ["N", 0.9987, 0.8368, 0.5768], ["N", 0.9994, 0.3371, 0.5766], ["Ga", 0.1673, 0.6676, 0.5364], ["Ga", 0.3331, 0.0004, 0.5368], ["Ga", 0.1675, 0.1665, 0.5359], ["Ga", 0.3348, 0.5015, 0.5366], ["Ga", 0.5, 0.8333, 0.5359], ["Ga", 0.5, 0.3336, 0.5362], ["Ga", 0.6673, 0.667, 0.5359], ["Ga", 0.8333, 0.0003, 0.5362], ["Ga", 0.6664, 0.1671, 0.5362], ["Ga", 0.8334, 0.5004, 0.5361], ["Ga", 0.9999, 0.8336, 0.5359], ["Ga", 0.9996, 0.3339, 0.5358], ["N", 0.0, 0.5, 0.5226], ["N", 0.1667, 0.8333, 0.5226], ["N", 0.0, 0.0, 0.5226], ["N", 0.1667, 0.3333, 0.5226], ["N", 0.3333, 0.6667, 0.5226], ["N", 0.3333, 0.1667, 0.5226], ["N", 0.5, 0.5, 0.5226], ["N", 0.6667, 0.8333, 0.5226], ["N", 0.5, 0.0, 0.5226], ["N", 0.6667, 0.3333, 0.5226], ["N", 0.8333, 0.6667, 0.5226], ["N", 0.8333, 0.1667, 0.5226], ["Ga", 0.0, 0.5, 0.4814], ["Ga", 0.1667, 0.8333, 0.4814], ["Ga", 0.0, 0.0, 0.4814], ["Ga", 0.1667, 0.3333, 0.4814], ["Ga", 0.3333, 0.6667, 0.4814], ["Ga", 0.3333, 0.1667, 0.4814], ["Ga", 0.5, 0.5, 0.4814], ["Ga", 0.6667, 0.8333, 0.4814], ["Ga", 0.5, 0.0, 0.4814], ["Ga", 0.6667, 0.3333, 0.4814], ["Ga", 0.8333, 0.6667, 0.4814], ["Ga", 0.8333, 0.1667, 0.4814], ["N", 0.1667, 0.6667, 0.4679], ["N", 0.3333, 1.0, 0.4679], ["N", 0.1667, 0.1667, 0.4679], ["N", 0.3333, 0.5, 0.4679], ["N", 0.5, 0.8333, 0.4679], ["N", 0.5, 0.3333, 0.4679], ["N", 0.6667, 0.6667, 0.4679], ["N", 0.8333, 1.0, 0.4679], ["N", 0.6667, 0.1667, 0.4679], ["N", 0.8333, 0.5, 0.4679], ["N", 0.0, 0.8333, 0.4679], ["N", 1.0, 0.3333, 0.4679], ["Ga", 0.1667, 0.6667, 0.4267], ["Ga", 0.3333, 1.0, 0.4267], ["Ga", 0.1667, 0.1667, 0.4267], ["Ga", 0.3333, 0.5, 0.4267], ["Ga", 0.5, 0.8333, 0.4267], ["Ga", 0.5, 0.3333, 0.4267], ["Ga", 0.6667, 0.6667, 0.4267], ["Ga", 0.8333, 1.0, 0.4267], ["Ga", 0.6667, 0.1667, 0.4267], ["Ga", 0.8333, 0.5, 0.4267], ["Ga", 0.0, 0.8333, 0.4267], ["Ga", 1.0, 0.3333, 0.4267], ["N", 0.0, 0.5, 0.4132], ["N", 0.1667, 0.8333, 0.4132], ["N", 0.0, 0.0, 0.4132], ["N", 0.1667, 0.3333, 0.4132], ["N", 0.3333, 0.6667, 0.4132], ["N", 0.3333, 0.1667, 0.4132], ["N", 0.5, 0.5, 0.4132], ["N", 0.6667, 0.8333, 0.4132], ["N", 0.5, 0.0, 0.4132], ["N", 0.6667, 0.3333, 0.4132], ["N", 0.8333, 0.6667, 0.4132], ["N", 0.8333, 0.1667, 0.4132], ["Ga", 0.0, 0.5, 0.372], ["Ga", 0.1667, 0.8333, 0.372], ["Ga", 0.0, 0.0, 0.372], ["Ga", 0.1667, 0.3333, 0.372], ["Ga", 0.3333, 0.6667, 0.372], ["Ga", 0.3333, 0.1667, 0.372], ["Ga", 0.5, 0.5, 0.372], ["Ga", 0.6667, 0.8333, 0.372], ["Ga", 0.5, 0.0, 0.372], ["Ga", 0.6667, 0.3333, 0.372], ["Ga", 0.8333, 0.6667, 0.372], ["Ga", 0.8333, 0.1667, 0.372], ["N", 0.1667, 0.6667, 0.3585], ["N", 0.3333, 1.0, 0.3585], ["N", 0.1667, 0.1667, 0.3585], ["N", 0.3333, 0.5, 0.3585], ["N", 0.5, 0.8333, 0.3585], ["N", 0.5, 0.3333, 0.3585], ["N", 0.6667, 0.6667, 0.3585], ["N", 0.8333, 1.0, 0.3585], ["N", 0.6667, 0.1667, 0.3585], ["N", 0.8333, 0.5, 0.3585], ["N", 0.0, 0.8333, 0.3585], ["N", 1.0, 0.3333, 0.3585], ["H", 0.3333, 1.0, 0.3371], ["H", 0.1667, 0.1667, 0.3371], ["H", 0.3333, 0.5, 0.3371], ["H", 0.5, 0.8333, 0.3371], ["H", 0.6667, 0.6667, 0.3371], ["H", 0.6667, 0.1667, 0.3371], ["H", 0.8333, 0.5, 0.3371], ["H", 0.0, 0.8333, 0.3371], ["H", 1.0, 0.3333, 0.3371], ["Ga", 0.0003, 0.4947, 0.9988], ["Ga", 0.1714, 0.8331, 0.9984], ["Ga", 0.0039, 0.9995, 0.0026], ["Ga", 0.1607, 0.3244, 0.0014], ["Ga", 0.3347, 0.6703, 0.0004], ["Ga", 0.3329, 0.166, 0.9981], ["Ga", 0.4958, 0.4977, 0.9989], ["Ga", 0.6662, 0.8288, 0.0001], ["Ga", 0.5076, 0.0089, 1.0], ["Ga", 0.6706, 0.3409, 1.0], ["Ga", 0.8349, 0.667, 0.9981], ["Ga", 0.8309, 0.1654, 0.0011], ["N", 0.1657, 0.6652, 0.0128], ["N", 0.3357, 0.0009, 0.0124], ["N", 0.1706, 0.1645, 0.0148], ["N", 0.3293, 0.4992, 0.0128], ["N", 0.5032, 0.8377, 0.0129], ["N", 0.4983, 0.3326, 0.0125], ["N", 0.6655, 0.662, 0.0131], ["N", 0.8332, 0.9971, 0.014], ["N", 0.6686, 0.173, 0.0139], ["N", 0.8382, 0.504, 0.0132], ["N", 0.004, 0.831, 0.0127], ["N", 0.9976, 0.3289, 0.0144], ["Ga", 0.166, 0.6663, 0.0541], ["Ga", 0.3333, 0.0003, 0.054], ["Ga", 0.1679, 0.1666, 0.0552], ["Ga", 0.3332, 0.5001, 0.0543], ["Ga", 0.5007, 0.8342, 0.0544], ["Ga", 0.4995, 0.3331, 0.054], ["Ga", 0.6668, 0.6657, 0.0542], ["Ga", 0.8331, 0.9996, 0.0549], ["Ga", 0.6669, 0.1678, 0.0549], ["Ga", 0.8344, 0.5009, 0.0541], ["Ga", 0.0005, 0.832, 0.0542], ["Ga", 0.9997, 0.3331, 0.0549], ["N", 0.0, 0.5, 0.0682], ["N", 0.1667, 0.8333, 0.0682], ["N", 0.0, 0.0, 0.0682], ["N", 0.1667, 0.3333, 0.0682], ["N", 0.3333, 0.6667, 0.0682], ["N", 0.3333, 0.1667, 0.0682], ["N", 0.5, 0.5, 0.0682], ["N", 0.6667, 0.8333, 0.0682], ["N", 0.5, 0.0, 0.0682], ["N", 0.6667, 0.3333, 0.0682], ["N", 0.8333, 0.6667, 0.0682], ["N", 0.8333, 0.1667, 0.0682], ["Ga", 0.0, 0.5, 0.1094], ["Ga", 0.1667, 0.8333, 0.1094], ["Ga", 0.0, 0.0, 0.1094], ["Ga", 0.1667, 0.3333, 0.1094], ["Ga", 0.3333, 0.6667, 0.1094], ["Ga", 0.3333, 0.1667, 0.1094], ["Ga", 0.5, 0.5, 0.1094], ["Ga", 0.6667, 0.8333, 0.1094], ["Ga", 0.5, 0.0, 0.1094], ["Ga", 0.6667, 0.3333, 0.1094], ["Ga", 0.8333, 0.6667, 0.1094], ["Ga", 0.8333, 0.1667, 0.1094], ["N", 0.1667, 0.6667, 0.1228], ["N", 0.3333, 1.0, 0.1228], ["N", 0.1667, 0.1667, 0.1228], ["N", 0.3333, 0.5, 0.1228], ["N", 0.5, 0.8333, 0.1228], ["N", 0.5, 0.3333, 0.1228], ["N", 0.6667, 0.6667, 0.1228], ["N", 0.8333, 1.0, 0.1228], ["N", 0.6667, 0.1667, 0.1228], ["N", 0.8333, 0.5, 0.1228], ["N", 0.0, 0.8333, 0.1228], ["N", 1.0, 0.3333, 0.1228], ["Ga", 0.1667, 0.6667, 0.164], ["Ga", 0.3333, 1.0, 0.164], ["Ga", 0.1667, 0.1667, 0.164], ["Ga", 0.3333, 0.5, 0.164], ["Ga", 0.5, 0.8333, 0.164], ["Ga", 0.5, 0.3333, 0.164], ["Ga", 0.6667, 0.6667, 0.164], ["Ga", 0.8333, 1.0, 0.164], ["Ga", 0.6667, 0.1667, 0.164], ["Ga", 0.8333, 0.5, 0.164], ["Ga", 0.0, 0.8333, 0.164], ["Ga", 1.0, 0.3333, 0.164], ["N", 0.0, 0.5, 0.1775], ["N", 0.1667, 0.8333, 0.1775], ["N", 0.0, 0.0, 0.1775], ["N", 0.1667, 0.3333, 0.1775], ["N", 0.3333, 0.6667, 0.1775], ["N", 0.3333, 0.1667, 0.1775], ["N", 0.5, 0.5, 0.1775], ["N", 0.6667, 0.8333, 0.1775], ["N", 0.5, 0.0, 0.1775], ["N", 0.6667, 0.3333, 0.1775], ["N", 0.8333, 0.6667, 0.1775], ["N", 0.8333, 0.1667, 0.1775], ["Ga", 0.0, 0.5, 0.2187], ["Ga", 0.1667, 0.8333, 0.2187], ["Ga", 0.0, 0.0, 0.2187], ["Ga", 0.1667, 0.3333, 0.2187], ["Ga", 0.3333, 0.6667, 0.2187], ["Ga", 0.3333, 0.1667, 0.2187], ["Ga", 0.5, 0.5, 0.2187], ["Ga", 0.6667, 0.8333, 0.2187], ["Ga", 0.5, 0.0, 0.2187], ["Ga", 0.6667, 0.3333, 0.2187], ["Ga", 0.8333, 0.6667, 0.2187], ["Ga", 0.8333, 0.1667, 0.2187], ["N", 0.1667, 0.6667, 0.2322], ["N", 0.3333, 1.0, 0.2322], ["N", 0.1667, 0.1667, 0.2322], ["N", 0.3333, 0.5, 0.2322], ["N", 0.5, 0.8333, 0.2322], ["N", 0.5, 0.3333, 0.2322], ["N", 0.6667, 0.6667, 0.2322], ["N", 0.8333, 1.0, 0.2322], ["N", 0.6667, 0.1667, 0.2322], ["N", 0.8333, 0.5, 0.2322], ["N", 0.0, 0.8333, 0.2322], ["N", 1.0, 0.3333, 0.2322], ["H", 0.3333, 1.0, 0.2537], ["H", 0.1667, 0.1667, 0.2537], ["H", 0.3333, 0.5, 0.2537], ["H", 0.5, 0.8333, 0.2537], ["H", 0.6667, 0.6667, 0.2537], ["H", 0.6667, 0.1667, 0.2537], ["H", 0.8333, 0.5, 0.2537], ["H", 0.0, 0.8333, 0.2537], ["H", 1.0, 0.3333, 0.2537], ["O", 0.4802, 0.8976, 0.9142], ["O", 0.672, 0.4337, 0.7283], ["Y", 0.5128, 0.2446, 0.9296], ["O", 0.7089, 0.925, 0.7362], ["O", 0.6678, 0.9978, 0.6733], ["Ga", 0.3651, 0.8533, 0.9463], ["Y", 0.8052, 0.5441, 0.878], ["O", 0.3523, 0.1985, 0.6298], ["O", 0.6378, 0.8445, 0.8704], ["Ga", 0.4467, 0.0167, 0.6984], ["O", 0.413, 0.3609, 0.6787], ["O", 0.6847, 0.8281, 0.961], ["O", 0.8392, 0.1815, 0.6302], ["Ga", 0.0988, 0.8761, 0.7201], ["O", 0.8328, 0.7422, 0.8968], ["O", 0.5463, 0.1717, 0.6725], ["Ga", 0.8451, 0.9932, 0.9517], ["O", 0.0081, 0.0081, 0.9633], ["O", 0.0902, 0.0211, 0.8565], ["O", 0.7305, 0.6987, 0.7773], ["O", 0.2607, 0.6116, 0.7363], ["O", 0.381, 0.8316, 0.6849], ["Y", 0.2872, 0.4868, 0.9402], ["Ga", 0.1816, 0.7575, 0.8586], ["Y", 0.479, 0.1979, 0.7529], ["Ga", 0.4682, 0.7636, 0.888], ["O", 0.8398, 0.6812, 0.9592], ["Ga", 0.9137, 0.1823, 0.8135], ["O", 0.0803, 0.012, 0.9139], ["O", 0.1513, 0.3301, 0.627], ["O", 0.697, 0.2393, 0.7692], ["O", 0.6812, 0.3655, 0.9614], ["O", 0.3066, 0.0497, 0.7139], ["Ga", 0.9836, 0.5271, 0.8137], ["O", 0.0933, 0.8302, 0.6818], ["O", 0.1966, 0.8373, 0.9583], ["O", 0.8844, 0.1886, 0.7275], ["O", 0.4179, 0.5417, 0.7816], ["O", 0.4769, 0.5028, 0.9602], ["Ga", 0.6658, 0.1317, 0.6502], ["O", 0.7078, 0.2359, 0.9179], ["O", 0.3435, 0.6896, 0.961], ["O", 0.9031, 0.7307, 0.7287], ["O", 0.3825, 0.1735, 0.8883], ["O", 0.2303, 0.8807, 0.8284], ["Ga", 0.6496, 0.9244, 0.8357], ["O", 0.0364, 0.1949, 0.6803], ["Ga", 0.392, 0.9428, 0.8077], ["Ga", 0.205, 0.0263, 0.8856], ["Ga", 0.3363, 0.4547, 0.7491], ["O", 0.2208, 0.5346, 0.6826], ["O", 0.604, 0.4497, 0.9058], ["Ga", 0.5027, 0.2995, 0.6519], ["O", 0.0085, 0.0169, 0.6293], ["O", 0.2499, 0.3099, 0.9125], ["Y", 0.3443, 0.6095, 0.8197], ["O", 0.798, 0.0689, 0.7833], ["Ga", 0.9152, 0.7467, 0.7687], ["O", 0.5745, 0.7635, 0.8145], ["Ga", 0.6631, 0.061, 0.9311], ["Ga", 0.9977, 0.8581, 0.6508], ["Ga", 0.5457, 0.4724, 0.7086], ["Ga", 0.0016, 0.1753, 0.6429], ["Y", 0.5892, 0.77, 0.7671], ["O", 0.1504, 0.5804, 0.7959], ["O", 0.9192, 0.5457, 0.914], ["Ga", 0.8433, 0.5632, 0.7098], ["O", 0.0417, 0.0143, 0.7225], ["Y", 0.2237, 0.1977, 0.7044], ["O", 0.838, 0.0519, 0.8418], ["Ga", 0.5253, 0.839, 0.6509], ["Y", 0.0399, 0.4037, 0.7148], ["Y", 0.414, 0.3936, 0.8807], ["Y", 0.1622, 0.0428, 0.8141], ["Ga", 0.7198, 0.1028, 0.7486], ["O", 0.4109, 0.4765, 0.8394], ["O", 0.1605, 0.3171, 0.7374], ["O", 0.172, 0.8427, 0.8909], ["O", 0.6796, 0.3461, 0.6317], ["Y", 0.653, 0.6411, 0.9333], ["O", 0.5248, 0.9886, 0.6284], ["O", 0.3385, 0.6841, 0.6307], ["O", 0.5329, 0.5112, 0.6301], ["O", 0.8, 0.1269, 0.963], ["Y", 0.5992, 0.5419, 0.8101], ["O", 0.7954, 0.0132, 0.9157], ["Ga", 0.3822, 0.6692, 0.7033], ["O", 0.4494, 0.604, 0.9054], ["O", 0.8366, 0.6681, 0.6307], ["Y", 0.9885, 0.1006, 0.7605], ["O", 0.482, 0.5932, 0.7245], ["O", 0.5606, 0.0264, 0.8274], ["O", 0.6617, 0.4307, 0.8423], ["O", 0.3983, 0.3298, 0.7348], ["O", 0.1519, 0.2973, 0.9632], ["O", 0.1416, 0.8076, 0.7531], ["O", 0.5971, 0.3808, 0.7845], ["O", 0.8781, 0.3313, 0.8186], ["Y", 0.0144, 0.7746, 0.929], ["Y", 0.8798, 0.9528, 0.8805], ["Ga", 0.6807, 0.6811, 0.6535], ["O", 0.9986, 0.526, 0.6287], ["Ga", 0.2189, 0.704, 0.7643], ["O", 0.8408, 0.8375, 0.6703], ["O", 0.9321, 0.5244, 0.6804], ["O", 0.0829, 0.1981, 0.8017], ["O", 0.3935, 0.8137, 0.7831], ["O", 0.325, 0.7125, 0.8604], ["Ga", 0.8389, 0.5082, 0.6465], ["Ga", 0.841, 0.4007, 0.9399], ["Ga", 0.7726, 0.432, 0.762], ["O", 0.1332, 0.8336, 0.6293], ["O", 0.5102, 0.0256, 0.9598], ["O", 0.5484, 0.0625, 0.7312], ["O", 0.392, 0.104, 0.7952], ["O", 0.9986, 0.4621, 0.9611], ["O", 0.5122, 0.6857, 0.6728], ["O", 0.6918, 0.5479, 0.6798], ["Ga", 0.1699, 0.1632, 0.9408], ["O", 0.3249, 0.1651, 0.9585], ["O", 0.0043, 0.6091, 0.8488], ["Y", 0.8344, 0.9911, 0.6983], ["O", 0.8838, 0.5772, 0.7887], ["Y", 0.3372, 0.4863, 0.6501], ["Y", 0.1624, 0.6916, 0.6595], ["Y", 0.6424, 0.2556, 0.8161], ["O", 0.6487, 0.8048, 0.6282], ["O", 0.9232, 0.4829, 0.7367], ["O", 0.0105, 0.928, 0.7825]]}, "structure_after_r2scan": {"lattice_angstrom": [[9.567, 5.524, 0.0], [-9.567, 5.524, 0.0], [0.0, 0.0, 47.495]], "sites_fractional": [["Ga", 0.0037, 0.5026, 0.5904], ["Ga", 0.1636, 0.8347, 0.5917], ["Ga", 0.0022, 0.0013, 0.5903], ["Ga", 0.1656, 0.3315, 0.5888], ["Ga", 0.3355, 0.6716, 0.5914], ["Ga", 0.3361, 0.1691, 0.5924], ["Ga", 0.5092, 0.5032, 0.5914], ["Ga", 0.6672, 0.8316, 0.5905], ["Ga", 0.4989, 0.9962, 0.5902], ["Ga", 0.6668, 0.3344, 0.5906], ["Ga", 0.8349, 0.6671, 0.5906], ["Ga", 0.8324, 0.1689, 0.5907], ["N", 0.1693, 0.6703, 0.5774], ["N", 0.3331, 0.0001, 0.5783], ["N", 0.1693, 0.1662, 0.5769], ["N", 0.3372, 0.5021, 0.5789], ["N", 0.5015, 0.8324, 0.5765], ["N", 0.5027, 0.3349, 0.5773], ["N", 0.671, 0.6677, 0.5766], ["N", 0.834, 0.0023, 0.5778], ["N", 0.6658, 0.1676, 0.5778], ["N", 0.8338, 0.4999, 0.5775], ["N", 0.9982, 0.834, 0.577], ["N", 0.999, 0.3341, 0.5768], ["Ga", 0.1674, 0.6677, 0.5364], ["Ga", 0.333, 0.0001, 0.5368], ["Ga", 0.1675, 0.1662, 0.536], ["Ga", 0.3346, 0.501, 0.5367], ["Ga", 0.5, 0.833, 0.5359], ["Ga", 0.5001, 0.3334, 0.5363], ["Ga", 0.6673, 0.6667, 0.536], ["Ga", 0.8334, 0.0002, 0.5364], ["Ga", 0.6665, 0.1669, 0.5362], ["Ga", 0.8332, 0.5001, 0.5362], ["Ga", 0.9997, 0.8333, 0.5361], ["Ga", 0.9995, 0.3335, 0.5359], ["N", 0.0, 0.5, 0.5226], ["N", 0.1667, 0.8333, 0.5226], ["N", 0.0, 0.0, 0.5226], ["N", 0.1667, 0.3333, 0.5226], ["N", 0.3333, 0.6667, 0.5226], ["N", 0.3333, 0.1667, 0.5226], ["N", 0.5, 0.5, 0.5226], ["N", 0.6667, 0.8333, 0.5226], ["N", 0.5, 0.0, 0.5226], ["N", 0.6667, 0.3333, 0.5226], ["N", 0.8333, 0.6667, 0.5226], ["N", 0.8333, 0.1667, 0.5226], ["Ga", 0.0, 0.5, 0.4814], ["Ga", 0.1667, 0.8333, 0.4814], ["Ga", 0.0, 0.0, 0.4814], ["Ga", 0.1667, 0.3333, 0.4814], ["Ga", 0.3333, 0.6667, 0.4814], ["Ga", 0.3333, 0.1667, 0.4814], ["Ga", 0.5, 0.5, 0.4814], ["Ga", 0.6667, 0.8333, 0.4814], ["Ga", 0.5, 0.0, 0.4814], ["Ga", 0.6667, 0.3333, 0.4814], ["Ga", 0.8333, 0.6667, 0.4814], ["Ga", 0.8333, 0.1667, 0.4814], ["N", 0.1667, 0.6667, 0.4679], ["N", 0.3333, 1.0, 0.4679], ["N", 0.1667, 0.1667, 0.4679], ["N", 0.3333, 0.5, 0.4679], ["N", 0.5, 0.8333, 0.4679], ["N", 0.5, 0.3333, 0.4679], ["N", 0.6667, 0.6667, 0.4679], ["N", 0.8333, 1.0, 0.4679], ["N", 0.6667, 0.1667, 0.4679], ["N", 0.8333, 0.5, 0.4679], ["N", 0.0, 0.8333, 0.4679], ["N", 1.0, 0.3333, 0.4679], ["Ga", 0.1667, 0.6667, 0.4267], ["Ga", 0.3333, 1.0, 0.4267], ["Ga", 0.1667, 0.1667, 0.4267], ["Ga", 0.3333, 0.5, 0.4267], ["Ga", 0.5, 0.8333, 0.4267], ["Ga", 0.5, 0.3333, 0.4267], ["Ga", 0.6667, 0.6667, 0.4267], ["Ga", 0.8333, 1.0, 0.4267], ["Ga", 0.6667, 0.1667, 0.4267], ["Ga", 0.8333, 0.5, 0.4267], ["Ga", 0.0, 0.8333, 0.4267], ["Ga", 1.0, 0.3333, 0.4267], ["N", 0.0, 0.5, 0.4132], ["N", 0.1667, 0.8333, 0.4132], ["N", 0.0, 0.0, 0.4132], ["N", 0.1667, 0.3333, 0.4132], ["N", 0.3333, 0.6667, 0.4132], ["N", 0.3333, 0.1667, 0.4132], ["N", 0.5, 0.5, 0.4132], ["N", 0.6667, 0.8333, 0.4132], ["N", 0.5, 0.0, 0.4132], ["N", 0.6667, 0.3333, 0.4132], ["N", 0.8333, 0.6667, 0.4132], ["N", 0.8333, 0.1667, 0.4132], ["Ga", 0.0, 0.5, 0.372], ["Ga", 0.1667, 0.8333, 0.372], ["Ga", 0.0, 0.0, 0.372], ["Ga", 0.1667, 0.3333, 0.372], ["Ga", 0.3333, 0.6667, 0.372], ["Ga", 0.3333, 0.1667, 0.372], ["Ga", 0.5, 0.5, 0.372], ["Ga", 0.6667, 0.8333, 0.372], ["Ga", 0.5, 0.0, 0.372], ["Ga", 0.6667, 0.3333, 0.372], ["Ga", 0.8333, 0.6667, 0.372], ["Ga", 0.8333, 0.1667, 0.372], ["N", 0.1667, 0.6667, 0.3585], ["N", 0.3333, 1.0, 0.3585], ["N", 0.1667, 0.1667, 0.3585], ["N", 0.3333, 0.5, 0.3585], ["N", 0.5, 0.8333, 0.3585], ["N", 0.5, 0.3333, 0.3585], ["N", 0.6667, 0.6667, 0.3585], ["N", 0.8333, 1.0, 0.3585], ["N", 0.6667, 0.1667, 0.3585], ["N", 0.8333, 0.5, 0.3585], ["N", 0.0, 0.8333, 0.3585], ["N", 1.0, 0.3333, 0.3585], ["H", 0.3333, 1.0, 0.3371], ["H", 0.1667, 0.1667, 0.3371], ["H", 0.3333, 0.5, 0.3371], ["H", 0.5, 0.8333, 0.3371], ["H", 0.6667, 0.6667, 0.3371], ["H", 0.6667, 0.1667, 0.3371], ["H", 0.8333, 0.5, 0.3371], ["H", 0.0, 0.8333, 0.3371], ["H", 1.0, 0.3333, 0.3371], ["Ga", 0.9975, 0.4943, 0.9988], ["Ga", 0.1689, 0.8324, 0.9984], ["Ga", 0.002, 0.9997, 0.0026], ["Ga", 0.1593, 0.3245, 0.0015], ["Ga", 0.3325, 0.6697, 0.0006], ["Ga", 0.3308, 0.1654, 0.9983], ["Ga", 0.4944, 0.4974, 0.999], ["Ga", 0.6644, 0.8285, 0.0002], ["Ga", 0.5054, 0.0082, 0.0001], ["Ga", 0.6683, 0.3402, 0.0001], ["Ga", 0.8327, 0.6667, 0.9981], ["Ga", 0.8292, 0.1652, 0.0011], ["N", 0.1635, 0.6648, 0.0129], ["N", 0.3337, 0.0001, 0.0125], ["N", 0.1688, 0.1642, 0.0148], ["N", 0.3283, 0.4993, 0.013], ["N", 0.5015, 0.8373, 0.013], ["N", 0.4964, 0.332, 0.0126], ["N", 0.664, 0.662, 0.0131], ["N", 0.8315, 0.9971, 0.014], ["N", 0.6668, 0.1724, 0.0139], ["N", 0.836, 0.5038, 0.0133], ["N", 0.0022, 0.8312, 0.0127], ["N", 0.996, 0.3288, 0.0143], ["Ga", 0.1656, 0.6662, 0.0541], ["Ga", 0.333, 0.0001, 0.054], ["Ga", 0.1678, 0.1666, 0.0552], ["Ga", 0.333, 0.5001, 0.0543], ["Ga", 0.5005, 0.8342, 0.0545], ["Ga", 0.4992, 0.333, 0.054], ["Ga", 0.6666, 0.6657, 0.0542], ["Ga", 0.8329, 0.9997, 0.0549], ["Ga", 0.6666, 0.1677, 0.0548], ["Ga", 0.8341, 0.501, 0.0541], ["Ga", 0.0003, 0.832, 0.0542], ["Ga", 0.9994, 0.3331, 0.0549], ["N", 0.0, 0.5, 0.0682], ["N", 0.1667, 0.8333, 0.0682], ["N", 0.0, 0.0, 0.0682], ["N", 0.1667, 0.3333, 0.0682], ["N", 0.3333, 0.6667, 0.0682], ["N", 0.3333, 0.1667, 0.0682], ["N", 0.5, 0.5, 0.0682], ["N", 0.6667, 0.8333, 0.0682], ["N", 0.5, 0.0, 0.0682], ["N", 0.6667, 0.3333, 0.0682], ["N", 0.8333, 0.6667, 0.0682], ["N", 0.8333, 0.1667, 0.0682], ["Ga", 0.0, 0.5, 0.1094], ["Ga", 0.1667, 0.8333, 0.1094], ["Ga", 0.0, 0.0, 0.1094], ["Ga", 0.1667, 0.3333, 0.1094], ["Ga", 0.3333, 0.6667, 0.1094], ["Ga", 0.3333, 0.1667, 0.1094], ["Ga", 0.5, 0.5, 0.1094], ["Ga", 0.6667, 0.8333, 0.1094], ["Ga", 0.5, 0.0, 0.1094], ["Ga", 0.6667, 0.3333, 0.1094], ["Ga", 0.8333, 0.6667, 0.1094], ["Ga", 0.8333, 0.1667, 0.1094], ["N", 0.1667, 0.6667, 0.1228], ["N", 0.3333, 1.0, 0.1228], ["N", 0.1667, 0.1667, 0.1228], ["N", 0.3333, 0.5, 0.1228], ["N", 0.5, 0.8333, 0.1228], ["N", 0.5, 0.3333, 0.1228], ["N", 0.6667, 0.6667, 0.1228], ["N", 0.8333, 1.0, 0.1228], ["N", 0.6667, 0.1667, 0.1228], ["N", 0.8333, 0.5, 0.1228], ["N", 0.0, 0.8333, 0.1228], ["N", 1.0, 0.3333, 0.1228], ["Ga", 0.1667, 0.6667, 0.164], ["Ga", 0.3333, 1.0, 0.164], ["Ga", 0.1667, 0.1667, 0.164], ["Ga", 0.3333, 0.5, 0.164], ["Ga", 0.5, 0.8333, 0.164], ["Ga", 0.5, 0.3333, 0.164], ["Ga", 0.6667, 0.6667, 0.164], ["Ga", 0.8333, 1.0, 0.164], ["Ga", 0.6667, 0.1667, 0.164], ["Ga", 0.8333, 0.5, 0.164], ["Ga", 0.0, 0.8333, 0.164], ["Ga", 1.0, 0.3333, 0.164], ["N", 0.0, 0.5, 0.1775], ["N", 0.1667, 0.8333, 0.1775], ["N", 0.0, 0.0, 0.1775], ["N", 0.1667, 0.3333, 0.1775], ["N", 0.3333, 0.6667, 0.1775], ["N", 0.3333, 0.1667, 0.1775], ["N", 0.5, 0.5, 0.1775], ["N", 0.6667, 0.8333, 0.1775], ["N", 0.5, 0.0, 0.1775], ["N", 0.6667, 0.3333, 0.1775], ["N", 0.8333, 0.6667, 0.1775], ["N", 0.8333, 0.1667, 0.1775], ["Ga", 0.0, 0.5, 0.2187], ["Ga", 0.1667, 0.8333, 0.2187], ["Ga", 0.0, 0.0, 0.2187], ["Ga", 0.1667, 0.3333, 0.2187], ["Ga", 0.3333, 0.6667, 0.2187], ["Ga", 0.3333, 0.1667, 0.2187], ["Ga", 0.5, 0.5, 0.2187], ["Ga", 0.6667, 0.8333, 0.2187], ["Ga", 0.5, 0.0, 0.2187], ["Ga", 0.6667, 0.3333, 0.2187], ["Ga", 0.8333, 0.6667, 0.2187], ["Ga", 0.8333, 0.1667, 0.2187], ["N", 0.1667, 0.6667, 0.2322], ["N", 0.3333, 1.0, 0.2322], ["N", 0.1667, 0.1667, 0.2322], ["N", 0.3333, 0.5, 0.2322], ["N", 0.5, 0.8333, 0.2322], ["N", 0.5, 0.3333, 0.2322], ["N", 0.6667, 0.6667, 0.2322], ["N", 0.8333, 1.0, 0.2322], ["N", 0.6667, 0.1667, 0.2322], ["N", 0.8333, 0.5, 0.2322], ["N", 0.0, 0.8333, 0.2322], ["N", 1.0, 0.3333, 0.2322], ["H", 0.3333, 1.0, 0.2537], ["H", 0.1667, 0.1667, 0.2537], ["H", 0.3333, 0.5, 0.2537], ["H", 0.5, 0.8333, 0.2537], ["H", 0.6667, 0.6667, 0.2537], ["H", 0.6667, 0.1667, 0.2537], ["H", 0.8333, 0.5, 0.2537], ["H", 0.0, 0.8333, 0.2537], ["H", 1.0, 0.3333, 0.2537], ["O", 0.4735, 0.8935, 0.9144], ["O", 0.6607, 0.4216, 0.729], ["Y", 0.5065, 0.2442, 0.9296], ["O", 0.7014, 0.9139, 0.7368], ["O", 0.6594, 0.9873, 0.6734], ["Ga", 0.3595, 0.851, 0.9463], ["Y", 0.7958, 0.5415, 0.8778], ["O", 0.3515, 0.1913, 0.6301], ["O", 0.6301, 0.8415, 0.8705], ["Ga", 0.4378, 0.0074, 0.6989], ["O", 0.4062, 0.351, 0.6789], ["O", 0.6816, 0.8268, 0.9612], ["O", 0.8357, 0.175, 0.6308], ["Ga", 0.0889, 0.8641, 0.7203], ["O", 0.825, 0.74, 0.8969], ["O", 0.5434, 0.1637, 0.6733], ["Ga", 0.8409, 0.9923, 0.9515], ["O", 0.0043, 0.0094, 0.9634], ["O", 0.0817, 0.0145, 0.8562], ["O", 0.7129, 0.6855, 0.778], ["O", 0.2527, 0.5964, 0.7369], ["O", 0.3716, 0.8215, 0.6862], ["Y", 0.2859, 0.4862, 0.9403], ["Ga", 0.1722, 0.7513, 0.8586], ["Y", 0.4689, 0.19, 0.7529], ["Ga", 0.4611, 0.7602, 0.888], ["O", 0.8354, 0.6806, 0.9593], ["Ga", 0.903, 0.1741, 0.8132], ["O", 0.0747, 0.0096, 0.9139], ["O", 0.1484, 0.3226, 0.6275], ["O", 0.6864, 0.2285, 0.7695], ["O", 0.675, 0.3625, 0.9617], ["O", 0.3026, 0.0479, 0.7133], ["Ga", 0.9736, 0.5196, 0.8136], ["O", 0.0856, 0.8188, 0.6822], ["O", 0.1905, 0.8348, 0.9583], ["O", 0.8716, 0.1758, 0.7274], ["O", 0.4032, 0.5316, 0.782], ["O", 0.4753, 0.5023, 0.9604], ["Ga", 0.6611, 0.1235, 0.6505], ["O", 0.7008, 0.2332, 0.918], ["O", 0.3381, 0.6876, 0.9613], ["O", 0.8954, 0.7166, 0.7297], ["O", 0.3748, 0.1691, 0.8888], ["O", 0.2205, 0.8728, 0.8283], ["Ga", 0.6399, 0.918, 0.8353], ["O", 0.0264, 0.186, 0.6809], ["Ga", 0.3808, 0.9346, 0.8071], ["Ga", 0.1975, 0.0222, 0.8853], ["Ga", 0.321, 0.4489, 0.749], ["O", 0.2152, 0.5245, 0.6826], ["O", 0.5973, 0.4478, 0.9059], ["Ga", 0.4984, 0.2889, 0.6529], ["O", 0.0062, 0.0107, 0.6298], ["O", 0.2463, 0.3078, 0.9129], ["Y", 0.3337, 0.6039, 0.82], ["O", 0.7868, 0.0598, 0.7835], ["Ga", 0.8933, 0.7324, 0.7691], ["O", 0.5637, 0.7545, 0.8149], ["Ga", 0.6571, 0.0587, 0.9313], ["Ga", 0.9937, 0.8497, 0.651], ["Ga", 0.5349, 0.4629, 0.7096], ["Ga", 0.9979, 0.1681, 0.6433], ["Y", 0.5744, 0.7597, 0.7672], ["O", 0.1399, 0.5719, 0.796], ["O", 0.9083, 0.5429, 0.9139], ["Ga", 0.8314, 0.5501, 0.7095], ["O", 0.0329, 0.0026, 0.7226], ["Y", 0.2146, 0.1888, 0.7048], ["O", 0.828, 0.0463, 0.8419], ["Ga", 0.5218, 0.8306, 0.6503], ["Y", 0.0274, 0.3877, 0.7137], ["Y", 0.4073, 0.3901, 0.8806], ["Y", 0.1505, 0.0316, 0.8135], ["Ga", 0.708, 0.0912, 0.7487], ["O", 0.3974, 0.4687, 0.8398], ["O", 0.1466, 0.3042, 0.7377], ["O", 0.1633, 0.8377, 0.8908], ["O", 0.6768, 0.3384, 0.632], ["Y", 0.6487, 0.6412, 0.933], ["O", 0.5221, 0.9827, 0.6283], ["O", 0.3372, 0.6803, 0.6309], ["O", 0.5306, 0.5071, 0.6305], ["O", 0.7953, 0.1252, 0.9631], ["Y", 0.58, 0.527, 0.81], ["O", 0.7887, 0.0104, 0.9157], ["Ga", 0.3751, 0.6606, 0.7032], ["O", 0.4445, 0.6017, 0.9055], ["O", 0.8335, 0.6588, 0.631], ["Y", 0.9755, 0.0881, 0.7603], ["O", 0.4737, 0.5861, 0.7249], ["O", 0.5491, 0.0183, 0.827], ["O", 0.6496, 0.4238, 0.8428], ["O", 0.3866, 0.3232, 0.7355], ["O", 0.1499, 0.2981, 0.9634], ["O", 0.1506, 0.8067, 0.7512], ["O", 0.586, 0.3686, 0.7852], ["O", 0.8691, 0.3242, 0.8191], ["Y", 0.0083, 0.7717, 0.9287], ["Y", 0.8726, 0.9505, 0.8803], ["Ga", 0.6765, 0.6729, 0.654], ["O", 0.0002, 0.5186, 0.6286], ["Ga", 0.2105, 0.6927, 0.764], ["O", 0.8367, 0.8291, 0.6704], ["O", 0.9233, 0.5141, 0.6802], ["O", 0.0688, 0.1831, 0.8015], ["O", 0.3829, 0.8017, 0.7837], ["O", 0.3147, 0.7053, 0.861], ["Ga", 0.8398, 0.4992, 0.6455], ["Ga", 0.8336, 0.3987, 0.9399], ["Ga", 0.7646, 0.4195, 0.7617], ["O", 0.1301, 0.8264, 0.6296], ["O", 0.505, 0.0224, 0.96], ["O", 0.536, 0.0494, 0.7321], ["O", 0.3783, 0.0946, 0.7948], ["O", 0.9913, 0.4622, 0.9611], ["O", 0.5077, 0.6792, 0.6729], ["O", 0.6827, 0.5423, 0.6816], ["Ga", 0.1649, 0.1613, 0.9409], ["O", 0.3209, 0.1647, 0.9588], ["O", 0.9941, 0.6033, 0.8487], ["Y", 0.8247, 0.9798, 0.6985], ["O", 0.8737, 0.5668, 0.7881], ["Y", 0.3346, 0.4794, 0.6502], ["Y", 0.1593, 0.6851, 0.6598], ["Y", 0.633, 0.2481, 0.8166], ["O", 0.6481, 0.7995, 0.6283], ["O", 0.9129, 0.4686, 0.7361], ["O", 0.997, 0.913, 0.7822]]}, "definitions": "The barrier for holes is the channel's valence edge less the insulator's, and that for electrons is the insulator's conduction edge less the channel's. By our own rule, the glass's valence edge passes over one filled level for every 20 anions, which in oxides usually puts it 0.2 to 0.7 eV under the highest, and with nitrogen can put it further. Its conduction edge passes over up to as many empty levels that are spread over fewer than ten atoms.", "run_times": ["r²SCAN and HSE06 on the channel's crystal (4 atoms): 11 s on 16 vCPUs (Intel Xeon).", "melt, quench and vibrations of the glass with PET-MAD, 6 runs (110 atoms): 1,584 to 2,793 s each on 4 vCPUs (AMD EPYC).", "r²SCAN relaxation of the glass in the DFT code, 6 runs (110 atoms): 148 to 642 s each on 16 vCPUs (AMD EPYC).", "levels of the glass in the DFT code, once with HSE06 and twice with dielectric-dependent PBE0, 6 runs (110 atoms): 291 to 576 s each on 16 vCPUs (AMD EPYC).", "melt and quench of the insulator on the channel with PET-MAD, 10 runs (297 atoms): 1,192 to 2,265 s each on 16 vCPUs (AMD EPYC, Intel Xeon).", "r²SCAN relaxation of the stack in the DFT code, 10 runs (387 atoms): 355 to 868 s each on 16 vCPUs (AMD EPYC)."]}